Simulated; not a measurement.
{"formula": "C9H15NO3", "space_group": "P2_1", "property": "refractive index and optical absorption", "method": {"name": "r²SCAN+rVV10 by independent particles, moved to HSE06's gap, without excitons, local fields, phonons or spin–orbit coupling", "program": "dft", "known_error": "In our tests on three crystals of molecules or rare-gas atoms the refractive index was 6 to 9% too high, partly because their relaxed cells are denser than the measured ones."}, "notes": ["The onsets rest on HSE06's gap, which is too narrow in such crystals, and leave out excitons, which lower a real edge and so take back much of that error, or reverse it. In our two tests, that gap lay 0.3 and 0.4 eV above the measured edge of absorption.", "Coordinates of k are in the reciprocal axes of the conventional cell.", "The remaining notes are on the crystal's structure and ground state.", "In a crystal of molecules, the gap in r²SCAN+rVV10 was typically 35 to 45% narrower than by G₀W₀ in our tests."], "caution": "The crystal's structure or ground state is in some doubt; see the notes after the results.", "values": {"refractive_index_at_long_wavelengths": 1.58, "electronic_permittivity": 2.49, "refractive_index_at_589_nm": 1.59, "refractive_index_at_589_nm_by_polarisation": {"at 33° from a": 1.56, "along b": 1.58, "at 33° from c": 1.64}, "birefringence_at_long_wavelengths": 0.073, "birefringence_at_589_nm": 0.08, "abbe_number": 63, "onset_of_direct_absorption_at_1_per_μm_eV": 5.97, "onset_above_band_gap_eV": 0.04, "onset_of_direct_absorption_at_10_per_μm_eV": 6.19, "direct_absorption_at_589_nm_per_μm": 0, "efficiency_of_an_ideal_solar_cell_0.5_μm_thick_by_direct_absorption_percent": 0.0}, "structure": {"cell": {"a": 5.356, "b": 7.733, "c": 11.112, "beta": 90.45}, "sites": [["C", "2a", 0.072, 0, 0.0696], ["C", "2a", 0.1147, 0.5265, 0.8315], ["C", "2a", 0.1918, 0.7143, 0.8157], ["C", "2a", 0.1899, 0.2592, 0.5736], ["C", "2a", 0.2258, 0.4239, 0.6479], ["C", "2a", 0.3183, 0.2769, 0.4521], ["C", "2a", 0.3908, 0.5804, 0.1917], ["C", "2a", 0.4291, 0.3766, 0.7398], ["C", "2a", 0.4452, 0.1826, 0.7271], ["H", "2a", 0.0283, 0.796, 0.801], ["H", "2a", -0.0082, 0.2299, 0.5588], ["H", "2a", 0.1203, 0.8635, 0.0639], ["H", "2a", 0.0066, 0.5419, 1.0163], ["H", "2a", 0.2413, 0.0743, 0.0877], ["H", "2a", 0.1973, 0.622, 0.2047], ["H", "2a", 0.2253, 0.3813, 0.402], ["H", "2a", 0.2903, 0.7591, 0.8961], ["H", "2a", 0.2698, 0.5367, 0.5927], ["H", "2a", 0.3136, 0.7287, 0.7382], ["H", "2a", 0.2939, 0.1565, 0.4011], ["H", "2a", 0.379, 0.9203, 0.573], ["H", "2a", 0.3902, 0.9375, 0.2753], ["H", "2a", 0.4059, 0.4422, 0.2088], ["H", "2a", 0.4377, 0.6063, 0.0978], ["O", "2a", 0.015, 0.4579, 0.7224], ["O", "2a", 0.3313, 0.4226, 0.8553], ["O", "2a", 0.4247, 0.8125, 0.5298], ["N", "2a", 0.3119, 0.1192, 0.6421]], "relaxed_in": "r²SCAN+rVV10", "starting_structure": "a measured one from the Crystallography Open Database"}, "ground_state": {"method": "r²SCAN+rVV10", "program": "dft", "energy_above_hull_meV_per_atom": 179, "magnetic_order": "none"}, "notes_on_the_results": {"notes": ["Every transition is moved up by 1.32 eV, which makes the least direct gap 5.97 eV, as in HSE06. The band gap in HSE06 is 5.94 eV, and without phonons nothing is absorbed between the two.", "The transition across r²SCAN+rVV10's least direct gap, at a point near k = (0.5, 0.38, −0.17), is weak: its Kane energy 2|p|²/m is 0.03 eV, as a mean over polarisations. That is summed over the 2 transitions within about 0.03 eV of the lowest. The first transition at that point whose mean Kane energy is 1 eV or more lies 1.47 eV higher.", "The polarisations' onsets lie close together: their spread, from where one reaches 1 per μm to where all do, is 0.02 eV.", "Up to 13 eV, the mean ε₂, smoothed by 0.1 eV, has peaks of 0.42 at 6.2 eV, 0.31 at 6.7 eV, 2.8 at 7.5 eV and 0.63 at 8.1 eV.", "The remaining notes are on the crystal's structure and ground state.", "The crystal's relaxation moved far from the starting structure.", "Its volume ends 8% smaller than in the measured structure from which it began. The calculation leaves out thermal and zero-point expansion."]}, "run_times": {"this_property": ["HSE06 single point with band energies (56 atoms, 18 k-points, bands at 8 k-points): 51 s on 16 vCPUs (AMD EPYC).", "r²SCAN+rVV10 single point with independent-particle optics (56 atoms, 36 k-points, 18-point k-mesh for the optics, 196 bands, k·p interpolation between the k-points): 46 s on 16 vCPUs (Intel Xeon).", "r²SCAN+rVV10 single point with independent-particle optics (56 atoms, 36 k-points, 1 k-point for the optics, 85 empty bands): 27 s on 16 vCPUs (AMD EPYC).", "Together these used 33 vCPU-minutes."]}}